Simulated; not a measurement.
{"molecule": "Mo(CO)4(py)", "what": "How tetracarbonyl(pyridine)molybdenum ionises, takes up an electron and breaks into ions, in the gas", "formula": "C9H5MoNO4", "ligands": {"CO": "carbonyl", "py": "pyridine"}, "about": "Each species is calculated as one molecule in vacuum, in its lowest form found. Molecules are chosen to fill series, and some have never been made.", "series": ["The ions of M(CO)4(py), in the gas", "The ions of Mo(CO)4L (L neutral), in the gas", "Ions by the loss of CO from M(CO)4(py), in the gas", "Ions by the loss of CO from Mo(CO)4L (L neutral), in the gas", "Ions by the loss of py from M(CO)4(py), in the gas", "Ions by the loss of L from Mo(CO)4L (L neutral), in the gas"], "method": {"program": "PySCF 2.15.1, with density fitting. Our own code converges most of its orbitals, by direct minimisation, moves the atoms, and does some of its sums in a faster order.", "structures": "Relaxed in ωB97X-D3(BJ) and def2-TZVP (def2-SVP on C and H past 12 atoms), with core potentials beyond Kr, and with diffuse s and p functions for an anion. Differences of its forces gave the harmonic vibrations. Hirshfeld's charges and spins rest on spherical, spin-restricted Hartree–Fock atoms in their ground configurations, with fractional fillings.", "search": "A neutral's shapes, conformers and spins were searched with the learned potential OrbMol-v2, and then with DFT. Each ion was relaxed in its likely spins, first in def2-SVP, from the neutral's structure, from forms that the potential proposed and, with up to 8 atoms, from stretched and bent ones. It's the lowest form that any start reached, even if its bonds changed. Other isomers weren't searched for, and may lie lower.", "energies": "Differences of single points on those structures, with all electrons and scalar relativity (X2C), in x2c-TZVPPall with diffuse s, p and d functions (on H, x2c-TZVPall with a diffuse s). Each electronic state is the lowest found in ωB97X-D3(BJ), and the other methods start from it. Open shells are unrestricted, and so is a singlet where that was found to lower it. The main method is ωB97M-V, whose VV10 term is added after convergence, and B2GP-PLYP is a double hybrid. Each species has the spin that is lowest in ωB97M-V, unless all three other functionals put another lower. PBE0, and r²SCAN more so, tend to spread a hole or an extra electron too widely, which makes such ions too stable. An anion counts only if it holds its electron, in ωB97M-V and at its own structure, since the energy of one that doesn't depends on the basis.", "shared_terms": "Every method's value includes the same spin–orbit shift, from two-component X2C with Boettger's screening, in a split-valence basis, with 30% exact and 70% non-collinear Slater exchange, whose spin part is scaled where a transition metal's spin would otherwise change. In tests that scaling itself lowered a state by up to 0.14 eV (2% of an ionisation energy), and which states had it isn't recorded. The shift can also miss much of a degenerate level's lowering, which matters most in small radicals of heavy metals. Adiabatic values and thresholds are for 0 K, with the same unscaled zero-point energies. Vertical ones have none. An affinity is positive where the anion lies below the neutral.", "neutrals_whose_search_was_refined_in_PBE0-D3(BJ)_in_dft": ["Mo(CO)4(py)", "CO", "Mo(CO)4", "pyridine"]}, "checks_against_measurements": ["On 24 measured vertical ionisation energies of transition metals' compounds (d⁰ and d¹⁰ halides and oxides, metallocenes and two carbonyls), ωB97M-V is off by a mean of 0.22 eV (2.3%), which passes the limit of 5% that was set beforehand, as do its trends. It had no case like this one, so this counts as unchecked.", "On 23 measured adiabatic ionisation energies of transition metals' compounds (small oxides, carbonyls, Cp compounds and three monofluorides), ωB97M-V is off by a mean of 0.22 eV (2.9%), which passes the limit of 5% that was set beforehand, as do its trends. It had no case like this one, so this counts as unchecked.", "On 36 measured adiabatic electron affinities of transition metals' compounds (mostly oxides and carbonyls, with only two halides), ωB97M-V is off by a mean of 0.20 eV (9.8%), which passes the limit of 12% that was set beforehand, as do its trends. It had no case like this one, so this counts as unchecked.", "On 14 measured vertical detachment energies (two thirds of them of metal halides' closed-shell anions), ωB97M-V is off by a mean of 0.13 eV (2.7%), but that is too few to judge. It gave no value for 1 more. Its mean signed error is -2.0%, and its largest is 0.22 eV. Its differences between related molecules are 17% off, and 5 of the 5 that are clearly not zero have the right sign. The other methods' mean errors are PBE0-D3(BJ) 11.1% on 14, r²SCAN-D4 15.0% on 14, B2GP-PLYP-D3(BJ) 5.4% on 14, CCSD(T) 1.2% on 14.", "On 16 measured thresholds of dissociative ionisation (of halomethanes, three hydrides and three carbonyls), ωB97M-V is off by a mean of 0.25 eV (2.1%), which passes the limit of 3% that was set beforehand, as do its trends. It had no case like this one, so this counts as unchecked.", "Vertical affinities and the other thresholds have no check of their own."], "check_of_the_search": "120 of these molecules, of up to 25 atoms, were drawn at random and calculated again from other starts, with twice the search. Of 63 main-group ones, 59 kept their ionisation energies and adiabatic affinity within 0.05 eV (about 0.5% of an ionisation energy), and in 1 a value changed by over 0.2 eV or only one search found the ion. Of 57 with a transition metal, 54 kept their ionisation energies and adiabatic affinity within 0.05 eV (about 0.5% of an ionisation energy), and in none a value changed by over 0.2 eV or only one search found the ion.", "check_in_a_second_code": "Psi4 1.11 repeated ωB97M-V's single points for 56 small molecules drawn at random, from its own first guess and with no search for the electronic state. Of 99 adiabatic ionisation energies and affinities, 88 agree within 0.02 eV (about 0.2% of an ionisation energy, or 1% of an affinity), and 9 differ by over 0.1 eV. In 8 of those Psi4's total energies are the higher, as they would be if it stopped in a higher state. The median difference is 0.3 meV. ", "doubts": ["Some of these results are doubtful; see the notes after them."], "ionisation": {"vertical_ionisation_energy": {"eV": {"ωB97M-V": 7.08, "PBE0-D3(BJ)": 7.34, "r²SCAN-D4": 7.44, "B2GP-PLYP-D3(BJ)": 7.49}, "agreement": "They agree on its sign, and span 0.41 eV (6% of ωB97M-V's).", "of_which_eV": {"spin–orbit": -0.01}}, "adiabatic_ionisation_energy": {"eV": {"ωB97M-V": 6.74, "PBE0-D3(BJ)": 7.11, "r²SCAN-D4": 7.27, "B2GP-PLYP-D3(BJ)": 7.28}, "agreement": "They agree on its sign, and span 0.54 eV (8% of ωB97M-V's).", "of_which_eV": {"zero-point": -0.02, "spin–orbit": 0.0}}, "the_ion's_relaxation_from_the_neutral's_structure_in_ωB97M-V_eV": -0.33, "the_orbital_that_is_emptied_in_ωB97M-V": {"percent_on": {"Mo 4d": 64, "O 2p": 19, "C 2p": 14}, "rms_radius_Å": 1.8, "without_that_electron_it_is_a": "doublet"}}, "attachment": {"vertical_electron_affinity": {"eV": {"ωB97M-V": 0.81, "PBE0-D3(BJ)": 1.13, "r²SCAN-D4": 1.27, "B2GP-PLYP-D3(BJ)": 1.0}, "agreement": "They agree on its sign, and span 0.46 eV (57% of ωB97M-V's).", "of_which_eV": {"spin–orbit": 0.0}}, "adiabatic_electron_affinity": {"eV": {"ωB97M-V": 0.97, "PBE0-D3(BJ)": 1.26, "r²SCAN-D4": 1.46, "B2GP-PLYP-D3(BJ)": 1.16}, "agreement": "They agree on its sign, and span 0.49 eV (51% of ωB97M-V's).", "of_which_eV": {"zero-point": 0.06, "spin–orbit": 0.0}}, "anion's_vertical_detachment_energy": {"eV": {"ωB97M-V": 1.19, "PBE0-D3(BJ)": 1.45, "r²SCAN-D4": 1.57, "B2GP-PLYP-D3(BJ)": 1.31}, "agreement": "They agree on its sign, and span 0.38 eV (32% of ωB97M-V's).", "of_which_eV": {"spin–orbit": 0.0}}, "the_ion's_relaxation_from_the_neutral's_structure_in_ωB97M-V_eV": -0.09, "the_extra_electron's_orbital_in_the_relaxed_anion_in_ωB97M-V": {"percent_on": {"C 2p": 44, "Mo 4d": 22, "O 2p": 14, "Mo 5s": 5, "beyond the free atoms' filled and partly filled shells": 9}, "rms_radius_Å": 2.4, "without_that_electron_it_is_a": "singlet"}}, "breaking": {"a_threshold_is": "The least energy that an electron has to bring, for two parts at rest in their lowest forms. An ion can appear later than that, since no barrier or rate of breaking is calculated, and attachment happens only at the molecule's resonances, which aren't calculated either. A negative threshold means that the step gives out energy. To break a bond into neutrals or an ion pair, an electron usually has to excite the molecule first, which can take several eV more than the energy given. Only the breaks that are listed were calculated, and another, such as one within a ligand or the loss of H2 or HX, may need less.", "breaks": [{"parts": [{"species": "Mo(CO)3(py)", "name": "tricarbonyl(pyridine)molybdenum", "spins": {"Mo(CO)3(py)": "singlet", "Mo(CO)3(py)⁺": "doublet", "Mo(CO)3(py)⁻": "doublet"}, "in_ωB97M-V_eV": {"adiabatic ionisation energy": 6.55, "adiabatic electron affinity": 1.32}}, {"species": "CO", "name": "carbon monoxide", "spins": {"CO": "singlet", "CO⁺": "doublet"}, "in_ωB97M-V_eV": {"adiabatic ionisation energy": 14.21}, "notes": ["No form of CO⁻ was found that holds its electron and lies less than 1 eV above CO, in ωB97X-D3(BJ) and without zero-point energy."]}], "thresholds": [{"bond dissociation energy at 0 K": "Mo(CO)4(py) → Mo(CO)3(py) + CO", "eV": {"ωB97M-V": 1.44, "PBE0-D3(BJ)": 1.64, "r²SCAN-D4": 1.68, "B2GP-PLYP-D3(BJ)": 1.61}, "agreement": "They agree on its sign, and span 0.24 eV (17% of ωB97M-V's).", "of_which_eV": {"zero-point": -0.09, "spin–orbit": 0.0}}, {"dissociative ionisation": "e⁻ + Mo(CO)4(py) → Mo(CO)3(py)⁺ + CO + 2 e⁻", "eV": {"ωB97M-V": 7.99, "PBE0-D3(BJ)": 8.53, "r²SCAN-D4": 8.72, "B2GP-PLYP-D3(BJ)": 8.68}, "agreement": "They agree on its sign, and span 0.73 eV (9% of ωB97M-V's).", "of_which_eV": {"zero-point": -0.1, "spin–orbit": 0.0}, "dissociation_energy_of_Mo(CO)4(py)⁺_into_these_in_ωB97M-V_eV": 1.26}, {"dissociative ionisation": "e⁻ + Mo(CO)4(py) → Mo(CO)3(py) + CO⁺ + 2 e⁻", "eV": {"ωB97M-V": 15.66, "PBE0-D3(BJ)": 15.62, "r²SCAN-D4": 15.52, "B2GP-PLYP-D3(BJ)": 15.63}, "agreement": "They agree on its sign, and span 0.14 eV (1% of ωB97M-V's).", "of_which_eV": {"zero-point": -0.08, "spin–orbit": 0.0}, "dissociation_energy_of_Mo(CO)4(py)⁺_into_these_in_ωB97M-V_eV": 8.92}, {"dissociative attachment": "e⁻ + Mo(CO)4(py) → Mo(CO)3(py)⁻ + CO", "eV": {"ωB97M-V": 0.12, "PBE0-D3(BJ)": 0.17, "r²SCAN-D4": 0.12, "B2GP-PLYP-D3(BJ)": 0.27}, "agreement": "They agree on its sign, and span 0.15 eV (125% of ωB97M-V's).", "of_which_eV": {"zero-point": -0.21, "spin–orbit": 0.0}, "dissociation_energy_of_Mo(CO)4(py)⁻_into_these_in_ωB97M-V_eV": 1.09}, {"ion pair": "e⁻ + Mo(CO)4(py) → Mo(CO)3(py)⁻ + CO⁺ + e⁻", "eV": {"ωB97M-V": 14.34, "PBE0-D3(BJ)": 14.14, "r²SCAN-D4": 13.95, "B2GP-PLYP-D3(BJ)": 14.3}, "agreement": "They agree on its sign, and span 0.39 eV (3% of ωB97M-V's).", "of_which_eV": {"zero-point": -0.2, "spin–orbit": 0.0}}]}, {"parts": [{"species": "Mo(CO)4", "name": "tetracarbonylmolybdenum", "spins": {"Mo(CO)4": "singlet"}, "notes": ["Its ions weren't calculated here."]}, {"species": "pyridine", "name": "pyridine", "spins": {"pyridine": "singlet", "pyridine⁺": "doublet"}, "in_ωB97M-V_eV": {"adiabatic ionisation energy": 9.12}, "notes": ["No form of pyridine⁻ was found that holds its electron and lies less than 1 eV above pyridine, in ωB97X-D3(BJ) and without zero-point energy."]}], "thresholds": [{"bond dissociation energy at 0 K": "Mo(CO)4(py) → Mo(CO)4 + pyridine", "eV": {"ωB97M-V": 1.38, "PBE0-D3(BJ)": 1.46, "r²SCAN-D4": 1.49, "B2GP-PLYP-D3(BJ)": 1.63}, "agreement": "They agree on its sign, and span 0.25 eV (18% of ωB97M-V's).", "of_which_eV": {"zero-point": -0.06, "spin–orbit": 0.0}}, {"dissociative ionisation": "e⁻ + Mo(CO)4(py) → Mo(CO)4 + pyridine⁺ + 2 e⁻", "eV": {"ωB97M-V": 10.5, "PBE0-D3(BJ)": 10.4, "r²SCAN-D4": 10.31, "B2GP-PLYP-D3(BJ)": 10.76}, "agreement": "They agree on its sign, and span 0.45 eV (4% of ωB97M-V's).", "of_which_eV": {"zero-point": -0.11, "spin–orbit": 0.0}, "dissociation_energy_of_Mo(CO)4(py)⁺_into_these_in_ωB97M-V_eV": 3.76}]}], "notes": ["Some or all of the channels that give an ion of Mo(CO)4 are missing here, and they may need much less than those given."]}, "structures": [{"species": "Mo(CO)4(py)", "spin": "singlet", "in_ωB97X-D3(BJ)": {"parts": [{"part": "Mo", "count": 1, "Hirshfeld_charge_e": 0.27}, {"part": "CO", "count": 1, "distances_Å": {"Mo–C": 1.97}, "Hirshfeld_charge_e": -0.16}, {"part": "CO", "count": 2, "distances_Å": {"Mo–C": 2.041}, "Hirshfeld_charge_e": -0.09}, {"part": "CO", "count": 1, "distances_Å": {"Mo–C": 1.92}, "Hirshfeld_charge_e": -0.18}, {"part": "py", "count": 1, "distances_Å": {"Mo–N": 2.275}, "Hirshfeld_charge_e": 0.23}], "angles_degrees": {"C–Mo–C": [87, 88, 173], "C–Mo–N": [93, 102, 170]}, "zero_point_energy_eV": 3.407, "atoms_Å": "Mo 0.000 0.000 0.000; C -0.883 0.606 -1.653; O -1.402 0.966 -2.619; C -1.173 -1.668 -0.092; O -1.923 -2.533 -0.148; C 0.951 1.808 0.057; O 1.378 2.871 0.082; C -1.421 0.829 0.990; O -2.272 1.319 1.604; C 0.756 -1.539 2.680; C 1.520 -2.103 3.695; C 2.907 -1.965 3.651; C 3.473 -1.258 2.592; C 2.632 -0.713 1.628; N 1.299 -0.854 1.661; H -0.333 -1.626 2.670; H 1.027 -2.644 4.506; H 3.536 -2.399 4.433; H 4.553 -1.115 2.514; H 3.034 -0.128 0.796"}}, {"species": "Mo(CO)4(py)⁺", "spin": "doublet", "⟨S²⟩_in_ωB97M-V": 0.75, "spins_relaxed": ["doublet", "quartet"], "starts_relaxed": {"by the learned potential": 46, "by DFT": 6}, "in_ωB97X-D3(BJ)": {"parts": [{"part": "Mo", "count": 1, "Hirshfeld_charge_e": 0.44, "Hirshfeld_spin": 0.7}, {"part": "CO", "count": 1, "distances_Å": {"Mo–C": 2.075}, "Hirshfeld_charge_e": 0.06, "Hirshfeld_spin": 0.11}, {"part": "CO", "count": 1, "distances_Å": {"Mo–C": 2.1}, "Hirshfeld_charge_e": 0.06, "Hirshfeld_spin": 0.02}, {"part": "CO", "count": 1, "distances_Å": {"Mo–C": 1.984}, "Hirshfeld_charge_e": 0.03, "Hirshfeld_spin": 0.11}, {"part": "CO", "count": 1, "distances_Å": {"Mo–C": 2.069}, "Hirshfeld_charge_e": 0.04, "Hirshfeld_spin": 0.01}, {"part": "py", "count": 1, "distances_Å": {"Mo–N": 2.209}, "Hirshfeld_charge_e": 0.37, "Hirshfeld_spin": 0.04}], "angles_degrees": {"C–Mo–C": [84, 88, 89, 91, 95, 179], "C–Mo–N": [89, 91, 101, 172]}, "zero_point_energy_eV": 3.39, "atoms_Å": "Mo 0.000 0.000 0.000; C -1.500 0.892 -1.122; O -2.316 1.373 -1.743; C -1.214 -1.700 0.208; O -1.873 -2.618 0.278; C 0.822 -0.580 -1.710; O 1.319 -0.897 -2.684; C 1.195 1.674 -0.226; O 1.863 2.571 -0.412; C 1.004 -1.304 2.626; C 1.856 -1.787 3.609; C 3.230 -1.784 3.365; C 3.696 -1.287 2.147; C 2.778 -0.804 1.224; N 1.451 -0.814 1.453; H -0.079 -1.309 2.777; H 1.444 -2.167 4.546; H 3.929 -2.166 4.114; H 4.762 -1.265 1.911; H 3.105 -0.396 0.266"}}, {"species": "Mo(CO)4(py)⁻", "spin": "doublet", "⟨S²⟩_in_ωB97M-V": 0.77, "spins_relaxed": ["doublet", "quartet"], "starts_relaxed": {"by the learned potential": 42, "by DFT": 6}, "in_ωB97X-D3(BJ)": {"parts": [{"part": "Mo", "count": 1, "Hirshfeld_charge_e": 0.13, "Hirshfeld_spin": 0.34}, {"part": "CO", "count": 1, "distances_Å": {"Mo–C": 1.955}, "Hirshfeld_charge_e": -0.29, "Hirshfeld_spin": 0.06}, {"part": "CO", "count": 2, "distances_Å": {"Mo–C": 2.022}, "Hirshfeld_charge_e": -0.28, "Hirshfeld_spin": 0.24}, {"part": "CO", "count": 1, "distances_Å": {"Mo–C": 1.92}, "Hirshfeld_charge_e": -0.31, "Hirshfeld_spin": -0.03}, {"part": "py", "count": 1, "distances_Å": {"Mo–N": 2.272}, "Hirshfeld_charge_e": 0.03, "Hirshfeld_spin": 0.15}], "angles_degrees": {"C–Mo–C": [89, 95, 170], "C–Mo–N": [90, 91, 98, 173]}, "zero_point_energy_eV": 3.343, "atoms_Å": "Mo 0.000 0.000 0.000; C -1.006 0.654 -1.544; O -1.618 1.058 -2.453; C -1.006 -1.750 -0.119; O -1.627 -2.737 -0.181; C 1.209 1.619 -0.150; O 1.862 2.583 -0.234; C -1.285 0.842 1.153; O -2.083 1.354 1.841; C 0.794 -1.634 2.592; C 1.542 -2.191 3.624; C 2.917 -1.948 3.679; C 3.477 -1.150 2.679; C 2.657 -0.645 1.675; N 1.332 -0.874 1.619; H -0.285 -1.782 2.523; H 1.042 -2.804 4.378; H 3.533 -2.366 4.480; H 4.545 -0.919 2.666; H 3.060 -0.029 0.869"}}], "notes_on_the_results": {"doubts": ["ωB97M-V lies 0.54 eV outside the other functionals' range for e⁻ + Mo(CO)4(py) → Mo(CO)3(py)⁺ + CO + 2 e⁻ (and over 0.3 eV for the adiabatic ionisation energy), so the main value is unsure. In smaller compounds of transition metals where it did so, CCSD(T) usually lay towards the others."]}, "run_times": ["ωB97X-D3(BJ) relaxations of a neutral species, with its vibrations, and its single points in four functionals and with spin–orbit coupling, and its ions at that structure, its Hartree–Fock orbitals and its dipole in small fields, in PySCF, 2 runs (18 to 20 atoms): 2,161 to 2,349 s each on 16 vCPUs (AMD EPYC, Intel Xeon).", "search over the ions' shapes, conformers and spins, with the learned potential OrbMol-v2, 3 runs (11 to 20 atoms): 30 to 201 s each on 4 vCPUs (AMD EPYC).", "ωB97X-D3(BJ) relaxations of a cation, with its vibrations, and its single points in four functionals and with spin–orbit coupling, in PySCF, 2 runs (18 to 20 atoms): 1,564 to 4,079 s each on 16 vCPUs (AMD EPYC).", "ωB97X-D3(BJ) relaxations of an anion, with its vibrations, and its single points in four functionals and with spin–orbit coupling, in PySCF, 2 runs (18 to 20 atoms): 2,714 to 4,244 s each on 16 vCPUs (AMD EPYC).", "search over shapes, conformers and spins, with the learned potential OrbMol-v2 (18 atoms): 46 s on 4 vCPUs (Intel Xeon).", "ωB97X-D3(BJ) relaxations of a neutral species, with its vibrations, and its single points in four functionals and with spin–orbit coupling, and its ions at that structure, its Hartree–Fock orbitals and its dipole in small fields, in PySCF, 2 runs (2 to 11 atoms): 21 to 590 s each on 4 vCPUs (AMD EPYC).", "ωB97X-D3(BJ) relaxations of a cation, with its vibrations, and its single points in four functionals and with spin–orbit coupling, in PySCF, 2 runs (2 to 11 atoms): 26 to 1,861 s each on 4 vCPUs (AMD EPYC, Intel Xeon).", "ωB97X-D3(BJ) relaxations of an anion, in PySCF, 2 runs (2 to 11 atoms): 14 to 216 s each on 4 vCPUs (AMD EPYC).", "ωB97X-D3(BJ) relaxations of a neutral species, with its vibrations, and its single points in four functionals and with spin–orbit coupling, in PySCF (9 atoms): 640 s on 8 vCPUs (AMD EPYC)."]}